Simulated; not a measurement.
{"formula": "CuIn5S8", "space_group": "F-43m", "property": "elastic stiffness", "method": {"name": "r²SCAN, from the stresses under strains of about 1% with the atoms relaxed, at 0 K", "program": "dft", "known_error": "In our tests of r²SCAN on semiconductors and insulators without moments, the bulk modulus was typically 6% from the measured one (167 crystals), and the shear modulus 4%, mostly too high (57)."}, "notes": ["The constants are the independent ones, in Voigt's notation.", "The first three moduli are a polycrystal's, as Hill's means of Reuss's and Voigt's bounds, and they give the sound speeds and the Debye temperature. The hydrostatic bulk modulus is a single crystal's, in the limit of zero pressure. The minimum conductivity is Cahill's estimate of what vibrations alone would carry in the same solid fully disordered, at high temperature, and isn't the crystal's.", "An elastically stable crystal can still have unstable vibrations.", "The remaining notes are on the crystal's structure and ground state.", "r²SCAN puts Cu's and Ag's filled d levels too high, so such a compound's gap is typically 0.6 to 1.1 eV too narrow, and can close."], "caution": "The crystal's structure or ground state is in some doubt; see the notes after the results.", "structure": {"cell": {"a": 10.729}, "sites": [["Cu", "4a", 0, 0, 0], ["In", "4c", 0.25, 0.25, 0.25], ["In", "16e", 0.6313, 0.6313, 0.6313], ["S", "16e", 0.3839, 0.3839, 0.3839], ["S", "16e", 0.8732, 0.8732, 0.8732]], "relaxed_in": "r²SCAN", "starting_structure": "a calculated one from the Materials Project"}, "values": {"bulk_modulus_GPa": 76.5, "shear_modulus_GPa": 28.8, "young_modulus_GPa": 76.7, "poisson_ratio": 0.33, "elastically_stable": true, "elastic_constants_GPa": {"C11": 97.8, "C12": 65.8, "C44": 42.6}, "density_g_per_cm3": 4.81, "hydrostatic_bulk_modulus_GPa": 76.5, "bulk_modulus_bounds_GPa": [76.5, 76.5], "shear_modulus_bounds_GPa": [25.6, 32.0], "universal_anisotropy_index": 1.2, "bulk_over_shear_modulus": 2.66, "young_moduli_along_x_y_z_GPa": [44.9, 44.9, 44.9], "linear_compressibilities_along_x_y_z_per_TPa": [4.36, 4.36, 4.36], "longitudinal_sound_speed_km_per_s": 4.89, "transverse_sound_speed_km_per_s": 2.45, "mean_sound_speed_km_per_s": 2.74, "debye_temperature_K": 291, "minimum_lattice_thermal_conductivity_W_per_m_K": 0.69}, "measured": ["Measured on Cu0.5In2.5S4 (alloy, spinel, Fd-3m): density 4.85 g/cm³ (X-ray density)."], "ground_state": {"method": "r²SCAN", "program": "dft", "energy_above_hull_meV_per_atom": 0, "magnetic_order": "none"}, "notes_on_the_results": {"notes": ["The remaining notes are on the crystal's structure and ground state.", "Learned potentials relaxed some other structures of this formula and put them higher, and DFT didn't calculate them, so one may still be lower."]}, "run_times": {"this_property": ["r²SCAN relaxation in a fixed cell for the elastic constants, 2 runs (14 atoms, 9×9×9 k-mesh): 2.7 min (7 steps) and 2.7 min (6 steps) on 16 vCPUs (AMD EPYC)."]}}